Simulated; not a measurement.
{"series": "AlN with n Mg on cation sites and n Zr on cation sites, in a cell of 48 formula units, as a film at +1% strain", "what_changes": "the number n", "about": "These values are gathered from the members' own records, and the series may have further members that aren't given here. A pair of members is compared in the methods that have both. The methods disagree on it if two put it in opposite orders, each by more than any stated margin, and it's otherwise too close to tell if one is within that margin. Signs are counted likewise. A percentage is null where the mean size is within the margin. Agreement between methods doesn't show that they're right.", "quantities": [{"quantity": "the wurtzite phase's gap, in eV", "methods_and_checks": ["DFT, from structures that the learned potential PET-MAD proposed. Each semilocal functional has its own relaxations, and any other method is a single point on those of r²SCAN+rVV10. A film is a bulk cell, strained from its own composition's stress-free wurtzite phase. The gap counts a defect's level. The nearest checks against measurements follow. The HSE06 gap, against AlScN, AlBN, AlYN and ZnMgO films: 12% off on 13 values (mark 10%); the changes are 39% off; 7 of 8 go the right way. This missed our marks."], "members": [{"member": "n = 0 (Al48N48)", "r²SCAN+rVV10": 4.68, "r²SCAN": 4.69, "PBEsol": 3.91, "LDA": 4.21, "HSE06": 5.41, "G₀W₀@r²SCAN": 6.19}, {"member": "n = 4 (Al40Mg4Zr4N48)", "r²SCAN+rVV10": 2.88, "r²SCAN": 2.9, "PBEsol": 2.48, "LDA": 2.46, "HSE06": 3.68}, {"member": "n = 8 (Al32Mg8Zr8N48)", "r²SCAN+rVV10": 2.27, "r²SCAN": 2.29, "PBEsol": 1.9, "LDA": 1.85, "HSE06": 3.06}], "agreement": {"margin": 0.03, "all methods": {"on_each_member's_sign": {"agree": 3, "disagree": 0}, "on_each_pair's_order": {"agree": 3, "disagree": 0}}, "r²SCAN against r²SCAN+rVV10": {"on_each_member's_sign": {"agree": 3, "disagree": 0}, "on_each_pair's_order": {"agree": 3, "disagree": 0}, "mean_difference": 0.0167, "mean_absolute_difference_as_percent_of_the_mean_size": 0.5, "mean_absolute_difference_in_changes_between_members_as_percent_of_their_mean_size": 0.4}, "PBEsol against r²SCAN+rVV10": {"on_each_member's_sign": {"agree": 3, "disagree": 0}, "on_each_pair's_order": {"agree": 3, "disagree": 0}, "mean_difference": -0.513, "mean_absolute_difference_as_percent_of_the_mean_size": 15.7, "mean_absolute_difference_in_changes_between_members_as_percent_of_their_mean_size": 16.6}, "LDA against r²SCAN+rVV10": {"on_each_member's_sign": {"agree": 3, "disagree": 0}, "on_each_pair's_order": {"agree": 3, "disagree": 0}, "mean_difference": -0.437, "mean_absolute_difference_as_percent_of_the_mean_size": 13.3, "mean_absolute_difference_in_changes_between_members_as_percent_of_their_mean_size": 2.1}, "HSE06 against r²SCAN+rVV10": {"on_each_member's_sign": {"agree": 3, "disagree": 0}, "on_each_pair's_order": {"agree": 3, "disagree": 0}, "mean_difference": 0.773, "mean_absolute_difference_as_percent_of_the_mean_size": 23.6, "mean_absolute_difference_in_changes_between_members_as_percent_of_their_mean_size": 2.9}}}, {"quantity": "the barrier to uniform reversal by the layered hexagonal structure, in meV per formula unit", "methods_and_checks": ["DFT, from structures that the learned potential PET-MAD proposed. Each semilocal functional has its own relaxations, and any other method is a single point on those of r²SCAN+rVV10. A film is a bulk cell, strained from its own composition's stress-free wurtzite phase. A barrier is its top over the starting state, so it leaves out the larger climb from any lower structure on the way. Barriers have no measured values. The nearest checks against measurements follow, for r²SCAN+rVV10. The steepest slope of a uniform reversal's energy against its polarisation, in stress-free cells, against alloy films' coercive fields: 4.0 times as large on 9 values (mark 50%). This missed our marks. In clamped AlScN it's 6 times. Films switch by nuclei and moving walls. That slope's relative changes, against those of coercive fields: the changes are 39% off; 12 of 14 go the right way. This met our marks."], "members": [{"member": "n = 0 (Al48N48)", "r²SCAN+rVV10": 356.3, "r²SCAN": 363.1, "PBEsol": 321.0, "LDA": 325.9, "HSE06": 353.6, "RPA@r²SCAN": 359.3}, {"member": "n = 4 (Al40Mg4Zr4N48)", "r²SCAN+rVV10": 256.7, "r²SCAN": 263.2, "PBEsol": 222.9, "LDA": 223.5, "HSE06": 252.3}, {"member": "n = 8 (Al32Mg8Zr8N48)", "r²SCAN+rVV10": 194.9, "r²SCAN": 203.4, "PBEsol": 160.5, "LDA": 158.0, "HSE06": 190.6}], "agreement": {"margin": 2.0, "all methods": {"on_each_member's_sign": {"agree": 3, "disagree": 0}, "on_each_pair's_order": {"agree": 3, "disagree": 0}}, "r²SCAN against r²SCAN+rVV10": {"on_each_member's_sign": {"agree": 3, "disagree": 0}, "on_each_pair's_order": {"agree": 3, "disagree": 0}, "mean_difference": 7.27, "mean_absolute_difference_as_percent_of_the_mean_size": 2.7, "mean_absolute_difference_in_changes_between_members_as_percent_of_their_mean_size": 1.2}, "PBEsol against r²SCAN+rVV10": {"on_each_member's_sign": {"agree": 3, "disagree": 0}, "on_each_pair's_order": {"agree": 3, "disagree": 0}, "mean_difference": -34.5, "mean_absolute_difference_as_percent_of_the_mean_size": 12.8, "mean_absolute_difference_in_changes_between_members_as_percent_of_their_mean_size": 0.9}, "LDA against r²SCAN+rVV10": {"on_each_member's_sign": {"agree": 3, "disagree": 0}, "on_each_pair's_order": {"agree": 3, "disagree": 0}, "mean_difference": -33.5, "mean_absolute_difference_as_percent_of_the_mean_size": 12.4, "mean_absolute_difference_in_changes_between_members_as_percent_of_their_mean_size": 4.0}, "HSE06 against r²SCAN+rVV10": {"on_each_member's_sign": {"agree": 3, "disagree": 0}, "on_each_pair's_order": {"agree": 3, "disagree": 0}, "mean_difference": -3.8, "mean_absolute_difference_as_percent_of_the_mean_size": 1.4, "mean_absolute_difference_in_changes_between_members_as_percent_of_their_mean_size": 1.1}}}, {"quantity": "the barrier on the lowest free path found, in meV per formula unit", "methods_and_checks": ["DFT, from structures that the learned potential PET-MAD proposed. Each semilocal functional has its own relaxations, and any other method is a single point on those of r²SCAN+rVV10. A film is a bulk cell, strained from its own composition's stress-free wurtzite phase. A barrier is its top over the starting state, so it leaves out the larger climb from any lower structure on the way. On a free path the rows of atoms needn't reverse in step, so its barrier depends on the cell's size. The main method is r²SCAN+rVV10. The other methods have only the saddle that is highest in the main one. Barriers have no measured values. The nearest checks against measurements follow, for r²SCAN+rVV10. The steepest slope of a uniform reversal's energy against its polarisation, in stress-free cells, against alloy films' coercive fields: 4.0 times as large on 9 values (mark 50%). This missed our marks. In clamped AlScN it's 6 times. Films switch by nuclei and moving walls. That slope's relative changes, against those of coercive fields: the changes are 39% off; 12 of 14 go the right way. This met our marks."], "members": [{"member": "n = 0 (Al48N48)", "r²SCAN+rVV10": 91.8, "r²SCAN": 88.4, "PBEsol": 89.2, "LDA": 92.5, "HSE06": 89.1}, {"member": "n = 4 (Al40Mg4Zr4N48)", "r²SCAN+rVV10": 75.4, "r²SCAN": 73.0, "PBEsol": 73.0, "LDA": 74.9, "HSE06": 72.9}, {"member": "n = 8 (Al32Mg8Zr8N48)", "r²SCAN+rVV10": 56.1, "r²SCAN": 54.5, "PBEsol": 54.2, "LDA": 54.7, "HSE06": 54.3}], "agreement": {"margin": 2.0, "all methods": {"on_each_member's_sign": {"agree": 3, "disagree": 0}, "on_each_pair's_order": {"agree": 3, "disagree": 0}}, "r²SCAN against r²SCAN+rVV10": {"on_each_member's_sign": {"agree": 3, "disagree": 0}, "on_each_pair's_order": {"agree": 3, "disagree": 0}, "mean_difference": -2.47, "mean_absolute_difference_as_percent_of_the_mean_size": 3.3, "mean_absolute_difference_in_changes_between_members_as_percent_of_their_mean_size": 5.0}, "PBEsol against r²SCAN+rVV10": {"on_each_member's_sign": {"agree": 3, "disagree": 0}, "on_each_pair's_order": {"agree": 3, "disagree": 0}, "mean_difference": -2.3, "mean_absolute_difference_as_percent_of_the_mean_size": 3.1, "mean_absolute_difference_in_changes_between_members_as_percent_of_their_mean_size": 2.0}, "LDA against r²SCAN+rVV10": {"on_each_member's_sign": {"agree": 3, "disagree": 0}, "on_each_pair's_order": {"agree": 3, "disagree": 0}, "mean_difference": -0.4, "mean_absolute_difference_as_percent_of_the_mean_size": 1.2, "mean_absolute_difference_in_changes_between_members_as_percent_of_their_mean_size": 5.9}, "HSE06 against r²SCAN+rVV10": {"on_each_member's_sign": {"agree": 3, "disagree": 0}, "on_each_pair's_order": {"agree": 3, "disagree": 0}, "mean_difference": -2.33, "mean_absolute_difference_as_percent_of_the_mean_size": 3.1, "mean_absolute_difference_in_changes_between_members_as_percent_of_their_mean_size": 2.5}}}, {"quantity": "the polarisation that reverses by the layered hexagonal structure, in μC/cm²", "methods_and_checks": ["DFT, from structures that the learned potential PET-MAD proposed. Each semilocal functional has its own relaxations, and any other method is a single point on those of r²SCAN+rVV10. A film is a bulk cell, strained from its own composition's stress-free wurtzite phase. The nearest checks against measurements follow, for r²SCAN+rVV10. The polarisation, against the remanent one of AlScN, AlBN, AlYN, AlGdN, GaScN and ZnMgO films: 7% off on 15 values (mark 10%); the changes are 37% off; 6 of 6 go the right way. This met our marks."], "members": [{"member": "n = 0 (Al48N48)", "r²SCAN+rVV10": 130.3, "r²SCAN": 130.0, "PBEsol": 128.9, "LDA": 131.0}, {"member": "n = 4 (Al40Mg4Zr4N48)", "r²SCAN+rVV10": 118.3, "r²SCAN": 118.3, "PBEsol": 116.7, "LDA": 118.0}, {"member": "n = 8 (Al32Mg8Zr8N48)", "r²SCAN+rVV10": 108.5, "r²SCAN": 109.0, "PBEsol": 106.5, "LDA": 107.1}], "agreement": {"margin": 0.3, "all methods": {"on_each_member's_sign": {"agree": 3, "disagree": 0}, "on_each_pair's_order": {"agree": 3, "disagree": 0}}, "r²SCAN against r²SCAN+rVV10": {"on_each_member's_sign": {"agree": 3, "disagree": 0}, "on_each_pair's_order": {"agree": 3, "disagree": 0}, "mean_difference": 0.0667, "mean_absolute_difference_as_percent_of_the_mean_size": 0.2, "mean_absolute_difference_in_changes_between_members_as_percent_of_their_mean_size": 3.7}, "PBEsol against r²SCAN+rVV10": {"on_each_member's_sign": {"agree": 3, "disagree": 0}, "on_each_pair's_order": {"agree": 3, "disagree": 0}, "mean_difference": -1.67, "mean_absolute_difference_as_percent_of_the_mean_size": 1.4, "mean_absolute_difference_in_changes_between_members_as_percent_of_their_mean_size": 2.8}, "LDA against r²SCAN+rVV10": {"on_each_member's_sign": {"agree": 3, "disagree": 0}, "on_each_pair's_order": {"agree": 3, "disagree": 0}, "mean_difference": -0.333, "mean_absolute_difference_as_percent_of_the_mean_size": 0.7, "mean_absolute_difference_in_changes_between_members_as_percent_of_their_mean_size": 9.6}}}]}